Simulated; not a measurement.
{"formula": "VP4O12", "space_group": "C2/c", "property": "orbital make-up of the electronic states", "method": {"name": "r²SCAN+U (U = 1 eV on V), with Löwdin's projections of the states", "program": "our DFT code", "known_error": "In our tests on eleven compounds of Cr to Ni, VASP's U, which acts on other orbitals than our DFT code's, gave the d states 1 to 9 points more of the valence edge, in one made the lowest empty state another band's, and moved the d states' centre up by up to 0.4 eV and the anion's p down by up to 0.6 in the five where those were compared, while another choice of orbitals often changes a share by 10 to 60% of itself."}, "notes": ["Our DFT code projects the states on free atoms' orbitals, made orthogonal by Löwdin's method, and our own script averages over energy, so counts and shares are approximate.", "A shell's centre is the mean energy of the middle 80% of its filled states, over all its element's atoms, and its marks are the means around their 10% and 90% points. Its count includes its share of the bonds, so a formally empty shell has one too.", "Energies are from the valence-band top, and states are counted down to −12 eV. A shell may have gaps between its marks, so its centre is a mean and needn't be a level. Weight in a distant band can pull a mark far out, and the centre too.", "The U lowers the filled states of the shell that it acts on and raises the empty ones, so these figures depend on its size.", "The shares of the highest filled and the lowest empty state are means over any states that are degenerate with them. Those within 0.3 eV can differ, since a flatter band nearby can outweigh that state.", "The rest of the states lies in shells that aren't named, such as most elements' outer s, or in no orbital, as between the atoms. Most metals' empty p shells aren't projected on, so their neighbours' counts and shares take in part of that weight.", "The remaining notes are on the crystal's structure and ground state.", "r²SCAN+U can choose the wrong magnetic order, or give one to a crystal that really has none.", "A U can give moments to a compound with one d electron that really has none, as it does the metal SrVO₃, and VO₂, whose ions really pair."], "caution": "Some of these results are doubtful; see the notes after them.", "values": {"filled_shells": {"V 3d": {"electrons_per_atom": 2.9, "centre_eV": -3.64, "lower_mark_eV": -7.4, "upper_mark_eV": 0.0}, "P 3p": {"electrons_per_atom": 1.1, "centre_eV": -6.36, "lower_mark_eV": -10.0, "upper_mark_eV": -1.9}, "O 2p": {"electrons_per_atom": 4.9, "centre_eV": -3.86, "lower_mark_eV": -7.9, "upper_mark_eV": -1.2}}, "shares_within_0.3_eV_of_the_valence_band_top_percent": {"O 2p": 55, "V 3d": 41, "P 3p": 1, "the rest": 3}, "shares_within_0.3_eV_of_the_conduction_band_bottom_percent": {"V 3d": 75, "O 2p": 21, "P 3p": 2, "the rest": 2}, "shares_of_the_highest_filled_state_percent": {"V 3d": 55, "O 2p": 41, "P 3p": 1, "the rest": 3}, "shares_of_the_lowest_empty_state_percent": {"V 3d": 75, "O 2p": 21, "P 3p": 2, "the rest": 2}}, "structure": {"cell": {"a": 9.253, "b": 13.603, "c": 7.477, "beta": 112.54}, "sites": [["V", "4e", 0, 0.1365, 0.25], ["P", "8f", 0.0509, 0.3373, 0.0918], ["P", "8f", 0.1376, 0.0786, 0.6992], ["O", "4e", 0, 0.391, 0.25], ["O", "4e", 0, 0.8743, 0.25], ["O", "8f", 0.0633, 0.3465, 0.604], ["O", "8f", 0.1073, 0.2341, 0.1791], ["O", "8f", 0.1197, 0.031, 0.1905], ["O", "8f", 0.1441, 0.1259, 0.5212], ["O", "8f", 0.212, 0.3933, 0.1211]], "relaxed_in": "r²SCAN+U (U = 1 eV on V)", "starting_structure": "a calculated one from the Alexandria database"}, "ground_state": {"method": "r²SCAN+U", "program": "our DFT code", "energy_above_hull_meV_per_atom": 29, "magnetic_order": "antiferromagnetic", "kind_of_order_is_decided_in_this_method": false}, "notes_on_the_results": {"notes": ["What a shell has below the lowest energy that is counted, as in the 2s bands of N, O and F, is left out, so its count can be short. That limit may run through a band here, so the marks and centres of P 3p may depend on it.", "The remaining notes are on the crystal's structure and ground state.", "Another structure of this formula, one from the Materials Project in space group Pbcn, lies 10 meV per atom below the crystal.", "The magnetic order is undecided, since the lowest states are too close to rank with confidence.", "The gap depends on the order: in r²SCAN+U and on the same k-points, another state, with a net moment of 1.0 μB per formula unit, has a gap that is 0.15 eV narrower.", "The electrons with a U may settle in several states, and this is the lowest that a search found in this cell."]}, "run_times": {"this_property": ["Our DFT code, r²SCAN+U single point with density of states (34 atoms, 4×4×4 k-mesh, 8×8×8 k-mesh for the density of states, spin-polarised): 6.5 min on 16 vCPUs (Intel Xeon)."]}}